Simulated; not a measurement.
{"film": "amorphous In–Ga–Zn oxide (In:Ga:Zn = 3:1:1)", "defect": "an oxygen vacancy", "method": "Plane-wave PAW DFT in VASP 6.6.1, with the potentials In_d, Ga_d_GW, Zn, O and H, at 450 eV, in a periodic amorphous cell of about 72 metal atoms, made self-consistent at the one k-point (¼, ¼, ¼). Each run begins with a rough one in PBEsol, which in a charged cell gives a BRMIX warning, as it starts from neutral atoms. Every run is a single point at a structure that r²SCAN relaxed in our DFT code, in a cell that a learned potential had quenched. A defect's structure is a minimum from a search about one site. It needn't be the lowest there, nor its charge the stable one. The cell has one defect for about 100 O, and a uniform background cancels any charge. Its O are matched to the perfect film's by the least movement, which also names any vacant site, and a distance from the defect is from the nearest of that site and its H. r²SCAN and LAK are meta-GGAs, and HSE06 is a screened hybrid. A quadrupole coupling, as NMR sees it, is C_Q = eQV_zz/h, where V_zz is the largest principal value in size of the electric field gradient at the nucleus, with the atoms at rest and no spin. η is that tensor's asymmetry, from 0 to 1, and near 1 the sign of C_Q means little. Q is 2.85783 for ²H, −25.58 for ¹⁷O, 772 for ¹¹⁵In, 107 for ⁷¹Ga and 122 for ⁶⁷Zn, in mb (Pyykkö, Mol. Phys. 116, 1328, 2018), the last good to 8%. The cores are frozen, so their polarisation is left out. The atoms described are any H, any hydroxyl's O, the nearest metal to any H on metal and, where electrons are trapped, the nearby metal or pair of metals whose spheres gain most s electrons in r²SCAN. Beside an H, those must also match the metals that hold the electrons in our DFT code. If that leaves no O or no metal, the most changed one is added, which is that within 4 Å whose 1s level the defect moves most, up or down. In, Ga and Zn count as bonded to O within 2.65, 2.35 and 2.5 Å, and to H within 2.45, 2.2 and 2.25, and H to O within 1.3.", "film's_making": "The film is modelled by 8 cubic, periodic and stoichiometric cells of 168 atoms, with no surface and no hydrogen of their own. A learned potential cooled each from a melt, at 10 K/ps from 1,900 to 700 K, at no pressure. r²SCAN relaxed the cells to zero pressure, though a cube keeps a shear stress of about 1 GPa, and aged them: it put a vacancy (neutral, and +2) or a proton at each O, or a hydride beside each metal atom, relaxed, undid that and relaxed again, and kept any form that was over 0.04 eV lower with no O–O or metal–metal bond. A wider search can still find lower ones. A sputtered or ALD film isn't made so, and its structure may differ.", "known_errors": "Against PySCF's r²SCAN with all electrons in 11 small molecules, the gradients at In, Ga and Zn were on average 10 to 12% too small with the usual potentials, and 2 to 4% with semicore ones, which free the next s and p shells. With either they were about 4% too small at O, and 3% too large at H. In four cells of amorphous InGaZnO₄, semicore potentials raised In's by 10%, Ga's by 9% and Zn's by 4%. No value here is corrected for that. In five defects' cells with the usual potentials, a cutoff of 600 eV or four k-points moved an element's in r²SCAN by under 1% on average. No larger cell was tried, and no second code has repeated a film.", "lab_check": "Against seven measured couplings of Zn, Ga and O in crystalline oxides and hydroxides, r²SCAN's median miss was 20%, which misses our bar of 15%, LAK's 20% and HSE06's 18%. r²SCAN's were 20 to 26% too small at three Ga, 43% at the one Zn, and up to 17% too large at three O. With semicore potentials, which we tried afterwards, its median miss was 18%. We found none at In or H, or in a film.", "series": "Quadrupole couplings: oxygen vacancies in amorphous In–Ga–Zn oxide (In:Ga:Zn = 3:1:1)", "cell": {"name": "cell 2, site 159", "atoms_with_no_defect": "In42 Ga14 Zn14 O98", "side_Å": 12.91, "film's_density_g/cm³": 6.27}, "charge": "0", "metals_about_the_vacant_site_in_the_perfect_film": "In2Zn2", "atoms_within_4_Å_of_the_defect_or_described_below,_by_their_numbers_in_this_cell,_xyz_in_Å": "the vacant site: 0.00 0.00 0.00; In 30: -0.37 -0.38 1.69; Zn 65: 1.88 0.62 0.10; Zn 62: -0.23 -1.84 -0.89; In 21: -1.42 1.23 -1.52; O 96: -1.88 -0.84 -1.52; O 141: 2.43 -1.24 0.38; O 148: -2.57 1.31 0.32; O 153: 1.46 0.24 2.65; O 131: 1.71 2.60 0.44; Zn 60: -3.04 -0.78 0.29; O 87: 2.61 1.07 -1.69; O 166: -2.23 -1.34 2.02; O 118: -0.06 0.78 -3.22; O 85: 1.02 -2.15 -2.33; O 81: -0.31 3.02 -1.65; O 79: -1.24 1.08 3.04; O 162: -0.90 -3.50 -0.15; O 90: 0.65 -2.58 2.53; In 5: -1.88 2.62 1.77; In 0: 2.05 -0.39 -3.09; In 38: 2.52 -1.60 2.45", "about_this_form": ["In r²SCAN this form's highest filled level lies 0.3 to 0.7 eV under the conduction edge. "], "nuclei": [{"nucleus": "¹⁷O of atom 96", "is": "the most changed O within 4 Å", "neighbours_(and_how_many_O_each_metal_has)": "Ga at 1.88 Å (4 O), Zn at 2.04 Å (3 O), In at 2.12 Å (5 O), Zn at 2.15 Å (5 O)", "from_the_defect_Å": 2.56, "in_the_perfect_film": "Ga at 1.84 Å (4 O), Zn at 2.04 Å (4 O), Zn at 2.07 Å (5 O), In at 2.15 Å (6 O)", "moved_from_there_Å": 0.12, "in_the_perfect_film_in_r²SCAN": {"C_Q_MHz": -2.55, "η": 0.93}, "C_Q_MHz": {"r²SCAN": 2.63, "LAK": 2.52, "HSE06": 2.75}, "η": {"r²SCAN": 0.68, "LAK": 0.69, "HSE06": 0.63}}, {"nucleus": "¹¹⁵In of atom 30", "is": "a metal with a share of the trapped electrons", "neighbours": "O at 2.12, 2.16, 2.18 and 2.57 Å; nearest metal Zn at 2.93 Å", "from_the_defect_Å": 1.77, "in_the_perfect_film": "O at 2.05, 2.09, 2.12, 2.12 and 2.31 Å; nearest metal In at 3.19 Å", "moved_from_there_Å": 0.37, "s_electrons_gained_in_r²SCAN": 0.14, "in_the_perfect_film_in_r²SCAN": {"C_Q_MHz": -254, "η": 0.7}, "C_Q_MHz": {"r²SCAN": 322, "LAK": 324, "HSE06": 339}, "η": {"r²SCAN": 0.11, "LAK": 0.17, "HSE06": 0.15}}], "other_atoms_within_4_Å": {"columns": "the atom (and its neighbours), its distance from the defect in Å, C_Q in MHz in the perfect film in r²SCAN, the same here in r²SCAN, LAK and HSE06, and η here in r²SCAN", "rows": ["Zn 65 (3 O, was 4 O) 1.98 21.3 35.3 35.6 35.3 0.58", "Zn 62 (3 O, was 4 O) 2.06 21.9 24.4 24.3 24.2 0.51", "In 21 (5 O, was 6 O) 2.42 -199 296 291 310 0.58", "O 141 (In2Zn) 2.76 2.60 -3.19 -3.03 -3.19 0.51", "O 148 (In3Zn) 2.90 2.45 2.03 1.86 2.14 0.70", "O 153 (In2Ga) 3.03 2.08 1.90 1.77 1.92 0.95", "O 131 (In3Zn) 3.14 3.09 3.02 2.83 3.22 0.67", "Zn 60 (5 O) 3.15 -24.8 -25.2 -25.5 -26.0 0.41", "O 87 (In3Zn) 3.29 -2.09 -2.23 -2.06 -2.40 0.89", "O 166 (InGaZn) 3.30 4.04 -3.34 -3.14 -3.46 0.80", "O 118 (In3Ga) 3.31 1.10 -1.19 -1.06 -1.32 0.87", "O 85 (In3Zn) 3.33 1.80 2.23 2.02 2.30 0.12", "O 81 (In3Ga) 3.45 -1.43 -1.66 -1.55 -1.72 0.26", "O 79 (In3) 3.46 6.09 6.05 5.66 6.29 0.38", "O 162 (In3Zn) 3.62 1.69 1.88 1.77 1.91 0.71", "O 90 (In4) 3.67 1.65 -1.68 -1.52 -1.85 0.51", "In 5 (5 O) 3.68 157 157 155 166 0.37", "In 0 (6 O) 3.73 -265 -267 -266 -281 0.48", "In 38 (5 O) 3.86 265 -210 -207 -222 0.95"]}, "run_times": ["r²SCAN ground state, with core levels and field gradients, in VASP, 2 runs (167 to 168 atoms): 664 to 850 s each on 16 vCPUs (AMD EPYC).", "LAK ground state, with core levels and field gradients, in VASP (167 atoms): 674 s on 16 vCPUs (Intel Xeon).", "HSE06 ground state, with core levels and field gradients, in VASP (167 atoms): 2,490 s on 16 vCPUs (Intel Xeon)."]}